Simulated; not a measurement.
{"title": "Diffusion of Cu through Nb₄N₃, by Nb vacancies", "series": ["Cu in conducting nitrides, on a metal's site", "Guests in Nb₄N₃, on the Nb site"], "method": "Plane-wave PAW DFT in our DFT code, in a neutral periodic cell of the ideal crystal, of fixed size, at 0 K, with no zero-point energy or spin–orbit coupling. The learned potential PET-OMat-S 1.0 proposed starting structures, and gives none of the values. r²SCAN relaxed them with quicker settings: a 2×2×2 k-mesh, a smearing of 0.2 eV, coarser grids, larger cores for a host's late metals, and plane waves that fade out around 390 eV. r²SCAN's energies are single points at those structures, on a 6×6×6 mesh (interpolated from a coarser one) with that cutoff at 510 eV and a search for lower electronic and magnetic states, and are extrapolated from a smearing of 0.1 eV to none. PBEsol, RPBE and optB86b-vdW gave single points on the coarse mesh, with spin only where r²SCAN has moments and with those structures stretched to each one's own lattice, and take r²SCAN's correction for the mesh. HSE06 did likewise at r²SCAN's lattice, for r²SCAN's lowest form and highest saddle alone, though a hybrid on so coarse a mesh is unreliable in a conductor.", "search": "The potential found 20 forms and tried 81 paths between them. r²SCAN then made 20 relaxations, screened the saddles that could matter by single points, and made 9 climbing-image elastic bands, from bent starts. No saddle's vibrations were calculated. The search allows one vacancy, within 5.5 Å of the guest, and at most one host atom on a wrong site, so it leaves out clusters of vacancies. This is diffusion through the perfect lattice, while in a real film grain boundaries are often much faster.", "definitions": "The migration barrier is the highest saddle of the lowest path found on which the guest can travel without end, over the defect's lowest form. The pair has to travel as a whole, so the vacancy must also get round the guest, or leave it and come back. A binding energy is positive where the two attract. The activation energies are the highest saddle over the lone guest on its site, with and without the cost of making the vacancy, and hold at low temperature while few guests are paired. But where a vacancy costs less than the binding energy, most guests on these sites are paired in equilibrium, so the one with equilibrium vacancies counts from the pair, and equals the migration barrier. Clusters aren't allowed for. A guest that prefers another sort of site has to pay that difference too. A removed host atom goes to a reservoir at either of two limits. Each is where the host meets that pure element (body-centred cubic Nb; N₂ gas) or, if that comes first, where the other element's vacancies cost nothing. Each method has its own limits, which are named as in r²SCAN. These are outer bounds, which ignore antisites, the host's other compounds and any that the guest would form. A relaxation volume is by how much the defect would swell the crystal at a fixed shape (which the bulk modulus also assumes), and directions are on the conventional cell's three axes.", "known_errors": "Against measurements, the main method's activation energies with equilibrium vacancies, taken at a pure element's chemical potential or midway between the two and not at these records' narrower limits, were 51% off on average (2.25 eV, and at worst 101% too high, for Mo in MoSi₂) for 10 cases in TiC, ZrC, NbC, NiAl, MoSi₂, TiSi₂, CoSi₂ and TiN, and 9 were too high. That misses our mark for the values. The other functionals erred alike. The cell's size and the search's limits explain a part. The rest, which wasn't tested, is probably that real samples are off stoichiometry, and diffuse by clusters of defects or along boundaries. So diffusion in a real film may be many decades faster. The barrier wasn't checked apart from the other terms. In tests, a final mesh 1.6 times as dense moved 9 barriers by 0.01 eV on average (0.4% of their size, and 0.03 eV at most), and 21 vacancies' formation energies by 0.03 eV on average (1.4% of their size, and 0.13 eV at most). Cells of twice the size moved 14 barriers by 0.09 eV on average (3.0% of their size, and 0.39 eV at most), and 12 vacancies' formation energies by 0.07 eV on average (2.3% of their size, and 0.29 eV at most). VASP in our DFT code's place moved 7 barriers by 0.01 eV on average (0.3% of their size, and 0.02 eV at most), and 4 vacancies' formation energies by 0.01 eV on average (0.3% of their size, and 0.02 eV at most). The search can miss a lower path or form. Of 53 routes that a test searched again, twice as hard and with other potentials, 4 ended with a saddle or a resting form over 0.1 eV lower, and 2 with one that much higher, by up to 23% of the barrier. Binding energies are less sure in proportion. The denser mesh moved 7 of them by 0.03 eV on average (9% of their size, and 0.06 eV at most), and the larger cells moved 10 by 0.04 eV (10%, and 0.14 eV at most).", "host": {"name": "Nb₄N₃", "structure": "Nb₄N₃ type, which is rock salt with ordered vacancies on a quarter of the nitrogen sites", "space_group": "I4/mmm (139)", "r²SCAN lattice constants, Å": [4.396, 4.396, 8.615], "r²SCAN bulk modulus, GPa": 299, "supercell": "112 sites, at least 12.31 Å from their images", "formation energy, eV per atom": {"r²SCAN": -1.13, "PBEsol": -1.17, "RPBE": -0.84, "optB86b-vdW": -1.16}, "r²SCAN mean Bader charges, e": {"Nb": 1.36, "N": -1.82}, "r²SCAN chemical potentials, in eV from the pure elements'": {"Nb-rich (where N vacancies cost nothing)": {"Nb": -0.1, "N": -2.51}, "N-rich (where Nb vacancies cost nothing)": {"Nb": -1.73, "N": -0.34}}}, "values": {"migration barrier, eV": {"r²SCAN": 3.66, "PBEsol": 3.37, "RPBE": 3.31, "optB86b-vdW": 3.38, "HSE06": 3.96}, "vacancy's formation energy, eV": {"against pure Nb": {"r²SCAN": 1.73, "PBEsol": 2.21, "RPBE": 1.45, "optB86b-vdW": 2.07}, "Nb-rich (where N vacancies cost nothing)": {"r²SCAN": 1.63, "PBEsol": 2.2, "RPBE": 1.37, "optB86b-vdW": 2.05}, "N-rich (where Nb vacancies cost nothing)": {"r²SCAN": 0.0, "PBEsol": 0.16, "RPBE": 0.0, "optB86b-vdW": 0.04}}, "activation energy with equilibrium vacancies, eV": {"Nb-rich (where N vacancies cost nothing)": {"r²SCAN": 4.99, "PBEsol": 5.42, "RPBE": 4.45, "optB86b-vdW": 5.23}, "N-rich (where Nb vacancies cost nothing)": {"r²SCAN": 3.66, "PBEsol": 3.38, "RPBE": 3.31, "optB86b-vdW": 3.38}}, "binding energy of the lowest pair, eV": {"r²SCAN": 0.3, "PBEsol": 0.15, "RPBE": 0.23, "optB86b-vdW": 0.19}, "activation energy at a fixed concentration of vacancies, eV": {"r²SCAN": 3.36, "PBEsol": 3.22, "RPBE": 3.07, "optB86b-vdW": 3.18}, "the path's highest hop that moves the guest": {"in which": "the guest moves 2.93 Å", "its top over the lowest pair, eV": {"r²SCAN": 0.92, "PBEsol": 0.79, "RPBE": 0.85, "optB86b-vdW": 0.87}}, "directions": "That barrier is for travel within the (0 0 1) plane or any equivalent. A vacancy that goes further than 5.5 Å from the guest wasn't tried, and might open more directions at that barrier.", "migration barrier in all three dimensions (an upper bound), eV": {"r²SCAN": 4.03, "PBEsol": 3.75, "RPBE": 3.64, "optB86b-vdW": 3.78}, "agreement": "r²SCAN, PBEsol, RPBE and optB86b-vdW put the migration barrier from 3.31 to 3.66 eV, a spread of 10% of r²SCAN's value."}, "rates": {"about": "Each is log₁₀ of a rate in s⁻¹, as ν exp(−E/kT) with that functional's energy. ν is 4.2 THz, the frequency in a sine-shaped well of the limiting hop's r²SCAN height, length and mass. That leaves out the entropy and the number of equivalent hops, which can add two or more decades, and an error of 0.1 eV is 0.75 decades at 400 °C.", "one pair's passages over the highest saddle": {"100 °C": {"r²SCAN": -36.9, "PBEsol": -32.9, "RPBE": -32.0, "optB86b-vdW": -33.0}, "400 °C": {"r²SCAN": -14.8, "PBEsol": -12.6, "RPBE": -12.1, "optB86b-vdW": -12.7}, "800 °C": {"r²SCAN": -4.6, "PBEsol": -3.2, "RPBE": -2.9, "optB86b-vdW": -3.2}}}, "the lowest form, in r²SCAN": {"form": "The guest lies off the sites, 0.76 Å from the nearest. Empty sites: Nb (0.8 Å from the guest), Nb (3.4 Å from the guest).", "guest's nearest atoms' distances, Å": {"N": [2.36, 2.36, 2.36, 2.36, 3.06], "Nb": [2.67, 2.67, 2.67, 2.67]}, "guest's Bader charge, e": -0.03, "guest's Bader volume, Å³": 13.8, "guest's moment, μB": 0.0, "relaxation volume, Å³": -4.0, "atoms around the guest (x y z from it, Å)": "N 2.20 0.00 0.84; N 0.00 -2.20 0.84; N -2.20 0.00 0.84; N 0.00 2.21 0.84; Nb 2.31 0.00 -1.33; Nb 0.00 -2.31 -1.33; Nb -2.32 0.00 -1.33; Nb 0.00 2.32 -1.33; N 0.00 0.00 3.06; Nb 2.16 -2.16 0.93; Nb -2.16 -2.16 0.93; Nb 2.16 2.16 0.93; Nb -2.16 2.16 0.93; N 2.19 -2.19 -1.32; N -2.19 -2.19 -1.32; N 2.19 2.19 -1.32; N -2.19 2.19 -1.32"}, "the highest saddle, in r²SCAN": {"on a hop in which": "an atom of Nb moves 2.93 Å", "that atom's nearest atoms' distances, Å": {"N": [1.98, 2.1, 2.49], "Nb": [2.55]}, "guest's nearest atoms' distances, Å": {"N": [2.28, 2.29, 2.35, 2.46, 2.84], "Nb": [2.66, 2.67, 2.67, 2.72, 2.85]}, "guest's Bader charge, e": 0.12, "guest's Bader volume, Å³": 11.9, "guest's moment, μB": 0.0, "relaxation volume, Å³": -2.3, "atoms around the guest (x y z from it, Å)": "N -2.16 0.06 0.72; N 0.01 -2.18 0.71; N 2.22 0.07 0.79; N -0.18 2.36 0.67; Nb -2.24 0.05 -1.44; Nb 2.24 0.09 -1.45; Nb 0.01 -2.23 -1.47; Nb 0.03 2.27 -1.50; N 0.09 0.07 2.84; Nb 1.44 1.81 1.67; Nb -2.17 -2.12 0.78; Nb 2.19 -2.14 0.76; Nb -2.25 2.22 0.70; N 2.20 -2.14 -1.46; N -2.20 -2.16 -1.45; N -2.20 2.25 -1.49; N 2.20 2.24 -1.51; Nb -2.06 0.01 2.82"}, "path": {"about": "Energies here are r²SCAN's with the quicker settings, over form A, which is the lowest with the final ones. These hops can be repeated without end, and each round advances the guest by 2.2 Å along [1 0 0] on average.", "forms": {"A": {"energy, eV": 0.0, "form": "The guest lies off the sites, 0.76 Å from the nearest. Empty sites: Nb (0.8 Å from the guest), Nb (3.4 Å from the guest)."}, "B": {"energy, eV": 0.75, "form": "The guest is on a site of Nb, 0.54 Å from its centre. Empty site: Nb (3.0 Å from the guest)."}, "C": {"energy, eV": 1.5, "form": "The guest is on a site of Nb, 0.55 Å from its centre. Empty site: Nb (3.5 Å from the guest)."}}, "hops": [{"from": "B", "to": "C", "in which": "an atom of Nb moves 2.93 Å", "top, eV": 3.63}, {"from": "C", "to": "B", "in which": "an atom of Nb moves 2.93 Å", "top, eV": 3.63}, {"from": "B", "to": "B", "in which": "the guest moves 2.93 Å", "top, eV": 0.92}]}, "run_times": ["r²SCAN relaxation of the perfect supercell, in our DFT code (112 atoms): 61 s on 16 vCPUs (AMD EPYC).", "r²SCAN single points at the full cutoff, on the fine mesh with a search for lower electronic states, and on the coarse mesh, in our DFT code, 7 runs (111 to 112 atoms): 877 to 1,722 s each on 16 vCPUs (AMD EPYC).", "single points in PBEsol, RPBE, optB86b-vdW, in our DFT code, 4 runs (111 to 112 atoms): 123 to 892 s each on 8 vCPUs (AMD EPYC).", "relaxations of a reference crystal or molecule in each functional, in our DFT code, 8 runs (1 to 7 atoms): 6 to 106 s each on 8 vCPUs (AMD EPYC).", "a search for forms and paths with the learned potential PET-OMat-S 1.0, which only proposes structures (111 atoms): 1,202 s on 8 vCPUs (AMD EPYC).", "a stretch of the search for the lowest path, which is many r²SCAN relaxations and elastic bands, in our DFT code, 3 runs (111 atoms): 39 to 2,976 s each on 16 vCPUs (AMD EPYC).", "single points in HSE06, in our DFT code (111 atoms): 54 s on one H200.", "a search for single sites' forms with the learned potential PET-OMat-S 1.0, which only proposes structures, 2 runs (111 to 112 atoms): 143 to 933 s each on 4 vCPUs (AMD EPYC, Intel Xeon).", "r²SCAN relaxations of one site, in our DFT code, 2 runs (111 to 112 atoms): 199 to 590 s each on 8 vCPUs (AMD EPYC)."]}